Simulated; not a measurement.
{"formula": "InGaTeO6", "space_group": "P-31c", "property": "Seebeck coefficient against doping and temperature", "of": {"carriers": "electrons"}, "method": {"name": "Boltzmann equation at a constant relaxation time, on HSE06's bands with spin–orbit coupling, as our own script fitted them to its levels and r²SCAN's", "program": "The DFT code and BoltzTraP2 26.3.1", "known_error": "In our only tests with gaps over 1 eV in r²SCAN, on three oxides and TiCoSb, whose gaps reach 2.2 eV, it fell short of all 14 measured coefficients, typically by a third."}, "notes": ["BoltzTraP2 interpolated the bands from 122 k-points that symmetry leaves distinct, and misses further points near the edges by about 5 meV.", "Each mass is that of one parabolic band with as many electrons and the same conductivity or Seebeck coefficient.", "The values without an axis are for grains of all orientations side by side.", "While one sign of carrier conducts, the coefficient depends on how the relaxation time changes with energy, and not on its length. The second set of values has scattering in proportion to the density of states, which in doped crystals missed measurements by more, nearly always falling short, and sometimes had the wrong sign.", "The highest power factor is sought among the dopings of 10¹⁷ to 10²¹ per cm³ that give the coefficient the carriers' own sign, and leave the Fermi level within 0.5 eV of the gap.", "Doping only moves the Fermi level in the static crystal's bands, which is crude at 10²¹ per cm³. Phonon drag and polarons are left out, and whether the crystal can be so doped or so heated isn't calculated.", "The remaining notes are on the crystal's structure and ground state.", "The gap of an oxide of Zn, Cd, In or tetravalent Sn in r²SCAN is often half the real one."], "caution": "Some of these results are doubtful; see the notes after them.", "values": {"net_doping_per_cm3": [1e+18, 1e+19, 1e+20, 1e+21], "seebeck_coefficient_microvolt_per_K": {"300 K": [-321, -142, -37, null], "600 K": [-411, -220, -73, null], "900 K": [-464, -270, -105, null]}, "seebeck_coefficient_with_scattering_by_density_of_states_microvolt_per_K": {"300 K": [-272, -104, -20, null], "600 K": [-361, -175, -42, null], "900 K": [-413, -221, -66, null]}, "seebeck_coefficient_by_axis_microvolt_per_K": {"a": {"300 K": [-321, -142, -37, null], "600 K": [-411, -220, -73, null], "900 K": [-464, -270, -105, null]}, "c": {"300 K": [-321, -141, -36, null], "600 K": [-410, -220, -71, null], "900 K": [-464, -269, -104, null]}}, "conductivity_over_relaxation_time_1e18_per_ohm_m_s": {"300 K": [0.11, 1.0, 9.6, null], "600 K": [0.1, 1.0, 9.4, null], "900 K": [0.1, 0.99, 9.2, null]}, "conductivity_over_relaxation_time_by_axis_1e18_per_ohm_m_s": {"a": {"300 K": [0.11, 1.1, 9.8, null], "600 K": [0.11, 1.0, 9.7, null], "900 K": [0.1, 1.0, 9.5, null]}, "c": {"300 K": [0.1, 0.99, 9.1, null], "600 K": [0.098, 0.97, 8.9, null], "900 K": [0.095, 0.94, 8.7, null]}}, "fermi_level_above_the_conduction_band_bottom_eV": {"300 K": [-0.03, 0.05, 0.28, null], "600 K": [-0.12, 0.02, 0.27, null], "900 K": [-0.22, -0.03, 0.26, null]}, "conductivity_mass_in_electron_masses": {"300 K": [0.26, 0.27, 0.29, null], "600 K": [0.27, 0.28, 0.3, null], "900 K": [0.28, 0.28, 0.3, null]}, "seebeck_mass_in_electron_masses": {"300 K": [0.26, 0.26, 0.27, null], "600 K": [0.26, 0.26, 0.27, null], "900 K": [0.27, 0.27, 0.27, null]}, "highest_power_factor_over_relaxation_time_1e10_W_per_m_K2_s": {"300 K": 2.1, "600 K": 5.9, "900 K": 10}, "doping_at_that_power_factor_per_cm3": {"300 K": 1e+19, "600 K": 3e+19, "900 K": 6e+19}, "seebeck_coefficient_at_that_power_factor_microvolt_per_K": {"300 K": -129, "600 K": -136, "900 K": -135}, "gap_of_these_bands_eV": 3.41}, "structure": {"cell": {"a": 5.081, "c": 9.195}, "sites": [["In", "2b", 0, 0, 0], ["Ga", "2c", "1/3", "2/3", 0.25], ["Te", "2d", "2/3", "1/3", 0.25], ["O", "12i", 0.0073, 0.36, 0.6351]], "relaxed_in": "r²SCAN", "starting_structure": "a calculated one from the Alexandria database"}, "ground_state": {"method": "r²SCAN", "program": "dft", "energy_above_hull_meV_per_atom": 14, "magnetic_order": "none"}, "notes_on_the_results": {"notes": ["The bands are r²SCAN's, corrected by a fit to HSE06's own levels at 50 k-points. Near the edges the fit misses a point that is left out of it by about 8 meV, on average.", "The bands have a gap of 3.41 eV, against a gap of 2.29 eV in r²SCAN with spin–orbit coupling.", "Within 0.3 eV of their bottom, the conduction bands have minima at Γ (one valley). Near the valence band's top the fit misses one of HSE06's own levels by 32 meV.", "A null Seebeck coefficient at one doping is where the Fermi level would lie over 0.5 eV beyond the gap, which wasn't calculated."]}, "run_times": {"this_property": ["r²SCAN+SOC single point with band energies, 6 runs (18 atoms, 48 k-points): from 6 s (bands at 8 k-points) to 29 s (bands at 35 k-points) on 16 vCPUs, summing to 1.7 min.", "Gaussian-process model of a hybrid's correction to the bands, 4 runs: 2 to 3 s each on 4 vCPUs (AMD EPYC), summing to 9 s.", "HSE06+SOC single point with band energies, 6 runs (18 atoms, 32 k-points, light settings): from 55 s (bands at 6 k-points) to 2.7 min (bands at 9 k-points) on 32 vCPUs, summing to 9.2 min.", "BoltzTraP2, band interpolation and Boltzmann transport (18 atoms, 16 bands, 122 irreducible k-points): 8 s on 4 vCPUs (AMD EPYC).", "BoltzTraP2, band interpolation and search for valleys (18 atoms, 16 bands, 122 irreducible k-points): 3 s on 4 vCPUs (AMD EPYC).", "Together these used 5.4 vCPU-hours."]}}